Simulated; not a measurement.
{"step": "CH2C(O)CHCC* → CCCHCO* + CH2*", "face": "Co(0001)", "about": "Part of a network of reactions for the thermal atomic layer deposition of Co on itself. The slab was cut from the crystal at rev-vdW-DF2's lattice (a = 2.478, c = 4.003 Å), and is 6.0 Å thick, with its lowest 50% of atoms held. It's a magnet in rev-vdW-DF2, with up to 1.7 μB on an atom, and the learned potentials that proposed its structures take no spin. In rev-vdW-DF2's tests of this slab with Cl, CO and an adatom, a finer k-mesh than the energies' moved an energy of adsorption by up to 0.02 eV (1.2%), a wider cell (where the site was the same) by 0.01 eV (0.7%), and more held layers by 0.02 eV (0.9%), where the percentages are of those energies' mean size. r²SCAN+rVV10 makes the clean slab a stronger magnet than rev-vdW-DF2 does (1.80 μB an atom against 1.67), and can stand apart on it: counted from CH₄ and H₂, it puts a C atom 0.67 eV higher, against at most 0.13 on the pure metals without spin.", "method": "Plane-wave PAW DFT in our DFT code. rev-vdW-DF2 made the structures and vibrations, from starts that learned potentials proposed, and r²SCAN+rVV10, optB88-vdW and RPBE are single points on those structures. optB88-vdW is close kin to rev-vdW-DF2, so their agreement shows little, and RPBE has no dispersion, so it binds large fragments too weakly. A star marks what is adsorbed. Each fragment is alone in its cell on a clean face, where a film that grows is crowded and rough. Energies are electronic, with no zero-point energy unless they say so. The slab is Co64, with its lowest 32 atoms held, in a cell of 0.85 nm² by 22.5 Å, with a dipole correction. Its k-mesh is 2×2 shifted for structures and 3×3 shifted for energies, which are extrapolated from a Gaussian smearing of 0.2 eV. Each energy had a search for lower electronic states. rev-vdW-DF2's also tested for a magnet, and the other methods have spin only where it found one. Wavenumbers are with the slab held still, so by the reduced mass the stretch of a bond to one of its atoms is too low, by up to about half where that atom is much the lighter. Reactants and products are each at their lowest found, and apart, from runs that aren't among those timed here. Atoms count as bonded within 1.22 times the sum of their covalent radii plus 0.1 Å, and hollows of different stacking aren't told apart.", "search": "The learned potential PET-MAD began 18 scans and 40 guesses with the bonds half made, and refined the lowest, which it also tried at 24 other places. Another learned potential climbed from 32 copies of the lowest tops. DFT tried 2 of the lowest paths, and a lower one may exist. Moves between sites and conformers are taken to be faster than the step. One calculator jumped between all these structures, which is the likely cause of any warning on its trajectory's energy.", "known_errors": ["Against 15 barriers of small molecules on Ru, Rh, Ir and NiAl, derived from measurements (three are those of functionals that match molecular beams, one of them RPBE), the mean absolute error was 0.41 eV (46% of the mean size) in rev-vdW-DF2, 0.50 (55%) in r²SCAN+rVV10, 0.35 (39%) in optB88-vdW and 0.16 (18%) in RPBE. On average rev-vdW-DF2 put the 7 from the gas 0.56 eV (77%) too low, the 5 splittings on the surface 0.29 eV (31%) too low and the 3 recombinations 0.28 eV (22%) too high. In rev-vdW-DF2, 29 differences between them of over 0.2 eV (0.87 on average) were 58% off, and 86% had the right sign. So rev-vdW-DF2 missed our pass mark (0.2 eV and 25%, with differences under 50% off and 85% right in sign). RPBE met it. Trends between faces are barely tested. No measured case had a halogen, a precursor or a large ligand, or was on Mo or a silicide.", "A random 162 steps were searched again on PET-MAD alone, about three times as hard and from another seed. In rev-vdW-DF2 its top was over 0.1 eV lower (about 14% of a typical barrier) in 24, and that much higher in 11. Only 10 of the lower ones were converged saddles that lead to the products, and those were at most 0.5 eV lower.", "As a test of the program alone, VASP made r²SCAN+rVV10 single points on the same structures for 1099 steps of smaller fragments without spin. Its barriers differed from our DFT code's by a mean 0.004 eV (0.6% of their mean size), and by at most 0.03."], "outcome": "The top is a saddle that was converged on DFT's forces, with a negative curvature along its mode. DFT relaxations from its two sides gave the structures before and after it. Those could stop at 0.05 eV/Å, so either may be a shelf and no true minimum.", "top_above_the_reactants_eV": {"rev-vdW-DF2": 0.65, "r²SCAN+rVV10": 0.66, "optB88-vdW": 0.73, "RPBE": 0.76, "range": "0.11 eV, 16% of their mean size (0.08 eV without RPBE)"}, "reaction_energy_eV": {"rev-vdW-DF2": 0.35, "r²SCAN+rVV10": 0.61, "optB88-vdW": 0.42, "RPBE": 0.44, "range": "0.26 eV, 57% of their mean size (0.26 eV without RPBE)", "signs": "agree"}, "rates": {"about": "By transition-state theory, at kT/h over the highest in free energy of the top and the two sides, with no tunnelling, diffusion or count of equivalent paths. Where two fragments meet, a constant is per site, and is to be multiplied by both coverages. The adsorbate's atoms vibrate harmonically on a rigid slab, with imaginary modes and those under 50 cm⁻¹ raised to that, which understates the entropy of what is loosely bound.", "°C": [200, 300, 400], "forward": {"rev-vdW-DF2_zero_point_change_to_the_top_eV": -0.12, "rev-vdW-DF2_prefactor_over_the_top_at_300_°C_per_s": "8.5e+12", "log10_rate_constant_per_s": {"rev-vdW-DF2": [7.2, 8.3, 9.0], "r²SCAN+rVV10": [7.1, 8.2, 9.0], "optB88-vdW": [6.3, 7.5, 8.4], "RPBE": [6.0, 7.3, 8.2], "range": [1.2, 1.0, 0.8], "range_without_RPBE": [0.9, 0.8, 0.6]}}, "backward": {"rev-vdW-DF2_zero_point_change_to_the_top_eV": 0.03, "rev-vdW-DF2_prefactor_over_the_top_at_300_°C_per_s": "5.0e+12", "log10_rate_constant_per_s": {"rev-vdW-DF2": [9.2, 9.8, 10.2], "r²SCAN+rVV10": [11.9, 12.1, 12.2], "optB88-vdW": [9.1, 9.7, 10.2], "RPBE": [9.0, 9.7, 10.1], "range": [2.9, 2.4, 2.1], "range_without_RPBE": [2.8, 2.4, 2.0]}}}, "in_rev-vdW-DF2": {"apart": {"CH2C(O)CHCC*": "C to 3 Co (×2); C to 1 Co (×3); O to 1 Co", "CH2*": "C to 3 Co; H to 1 Co", "CCCHCO*": "C to 3 Co (×3); C to 1 Co; O to 1 Co"}, "along_the_path": {"before": {"eV_against_the_top_on_the_structures_mesh": -0.63, "parting_C5–C6_Å": 1.45, "bonded": "C to 3 Co; C to 2 Co; C to 1 Co (×3); O to 2 Co"}, "top": {"eV_against_the_top_on_the_structures_mesh": 0.0, "parting_C5–C6_Å": 1.97, "bonded": "C to 3 Co (×3); C to 1 Co (×2); O to 1 Co"}, "after": {"eV_against_the_top_on_the_structures_mesh": -0.4, "parting_C5–C6_Å": 2.73, "bonded": "C to 3 Co (×4); C to 1 Co; O to 1 Co"}}, "at_the_top": {"bonds_to_the_slab_Å": {"C1–Co(s)": [1.87, 1.96, 1.99], "C2–Co(s)": [1.96, 2.14, 2.33], "C3–Co(s)": [2.14], "C5–Co(s)": [1.92], "C6–Co(s)": [1.95, 2.13, 2.14], "O9–Co(s)": [2.04]}, "own_bonds_Å": {"C1–C2": 1.35, "C2–C3": 1.41, "C3–H4": 1.09, "C3–C5": 1.46, "C6–H7": 1.11, "C6–H8": 1.11, "C5–O9": 1.3}, "bader_charge_e": -1.65, "bader_charges_e": {"C1": -0.44, "C2": -0.38, "C3": -0.04, "H4": 0.08, "C5": 0.54, "C6": -0.46, "H7": 0.06, "H8": 0.06, "O9": -1.07}, "work_function_eV": {"clean": 5.21, "with_it": 4.87}, "d_band_centre_of_the_bonded_atoms_when_clean_eV": -1.39, "moment_of_the_cell_μB": {"clean": 106.89, "with_it": 104.28}, "largest_move_of_a_slab_atom_Å": 0.12, "wavenumbers_cm-1": "384i 134 183 204 273 287 339 356 371 385 423 465 503 529 563 749 773 852 951 1032 1191 1285 1292 1559 2841 2890 3043", "structure_Å": "C1 0.00 0.00 1.28; C2 0.38 -1.27 1.53; C3 0.63 -2.53 2.13; H4 0.05 -2.92 2.97; C5 1.78 -3.28 1.63; C6 3.44 -2.25 1.48; H7 4.08 -2.91 2.11; H8 3.21 -1.34 2.09; O9 1.99 -4.53 1.93; Co(s) -1.32 -0.72 0.04; Co(s) 1.28 -0.65 -0.09; Co(s) -0.03 1.47 0.12; Co(s) -0.02 -2.82 0.12; Co(s) 2.46 -2.83 -0.10; Co(s) 4.93 -2.83 0.06; Co(s) 3.71 -0.71 0.04; Co(s) 1.24 -5.02 0.10"}}, "doubts": ["Some of these results are doubtful; see the notes after them."], "notes_on_the_results": {"doubts": ["CCCHCO* changes the cell's moment by -2.9 μB in rev-vdW-DF2, but by -0.8 in r²SCAN+rVV10, so their magnetic states may differ."]}, "run_times": ["a search for a fragment's poses with the learned potential PET-MAD (73 atoms): 532 s on 16 vCPUs (AMD EPYC).", "a search for a step's saddles with the learned potential PET-MAD (73 atoms): 892 s on 16 vCPUs (Intel Xeon).", "rev-vdW-DF2 search for a saddle and its ends in our DFT code, with the learned potential PET-MAD choosing the steps, 2 runs (73 atoms): 806 to 810 s each on 16 vCPUs (Intel Xeon).", "rev-vdW-DF2 relaxation of a slab in our DFT code (64 atoms): 82 s on 16 vCPUs (Intel Xeon).", "rev-vdW-DF2 single point on a slab in our DFT code, with a search for lower electronic states, 3 runs (64 to 73 atoms): 138 to 294 s each on 16 vCPUs (Intel Xeon).", "r²SCAN+rVV10 single point on a slab in our DFT code, with a search for lower electronic states, 2 runs (64 to 73 atoms): 241 to 674 s each on 16 vCPUs (AMD EPYC, Intel Xeon).", "optB88-vdW single point on a slab in our DFT code, with a search for lower electronic states, 2 runs (64 to 73 atoms): 165 to 277 s each on 16 vCPUs (AMD EPYC, Intel Xeon).", "RPBE single point on a slab in our DFT code, with a search for lower electronic states, 2 runs (64 to 73 atoms): 124 to 451 s each on 16 vCPUs (AMD EPYC, Intel Xeon).", "searches for saddles and their ends with a learned potential, and not DFT (73 atoms): 14 s on one shared H100.", "rev-vdW-DF2 force constants of an adsorbate by finite differences in our DFT code, 2 runs (73 atoms): 721 to 1,524 s each on 16 vCPUs (AMD EPYC, Intel Xeon)."]}